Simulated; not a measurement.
{"formula": "Ba3In2O5Cl2", "space_group": "I4/mmm", "property": "phonon spectrum", "method": {"name": "harmonic phonons by finite displacements in r²SCAN", "program": "Our DFT code for the forces and phonopy 4.13 for the interpolation, with our own scripts for the force constants and sums", "known_error": "In our tests of r²SCAN, 11 of 136 crystals with a measured structure had an imaginary mode, and in 7 crystals whose lowest mode was at 20i to 73i cm⁻¹, VASP's lay within 9 cm⁻¹ of it."}, "notes": ["The LO–TO splitting is from Born charges and ε∞ found by perturbation theory in our DFT code with r²SCAN.", "The optical frequencies at Γ are without the shift of the longitudinal modes.", "The zone's boundary is listed only where a wave doubles the cell.", "The dispersion's lines are in the reciprocal axes of the conventional cell, and run from Γ up to the wave that doubles the primitive cell. A point with * is interpolated, which is least sure for the lowest branches, and can make a real mode imaginary. At ζ = 0 the longitudinal modes have their shift for that direction. On a superlattice under 10 Å across, a low mode with * can be off by half or more, as one was in our test of HfVGe. Here the interpolation may well make the lowest modes too soft.", "A negative frequency is an imaginary one.", "Wavevectors q are in the reciprocal axes of the conventional cell.", "The remaining notes are on the crystal's structure and ground state.", "The gap of an oxide of Zn, Cd, In or tetravalent Sn in r²SCAN is often half the real one."], "caution": "Some of these results are doubtful; see the notes after them.", "values": {"has_imaginary_modes": null, "highest_frequency_cm-1": 730, "optical_frequencies_at_gamma_cm-1": [48, 48, 50, 50, 83, 95, 107, 107, 118, 124, 124, 150, 150, 156, 158, 158, 167, 167, 175, 185, 189, 198, 240, 240, 243, 243, 307, 389, 536, 536, 536, 536, 707], "highest_longitudinal_frequency_at_gamma_cm-1": 730, "frequencies_at_zone_boundary_cm-1": {"q = (1/2, 1/2, 0)": [-9, -3, 47, 63, 63, 98, 99, 100, 105, 106, 109, 117, 122, 124, 140, 146, 153, 158, 169, 173, 208, 217, 217, 234, 234, 234, 234, 271, 271, 336, 337, 370, 381, 578, 631, 699], "q = (0, 0, 1)": [22, 22, 39, 41, 41, 50, 50, 73, 110, 110, 116, 122, 122, 123, 153, 153, 156, 156, 167, 167, 176, 183, 185, 195, 198, 240, 240, 243, 243, 381, 389, 536, 536, 536, 536, 730], "q = (1/2, 0, 1/2)": [42, 53, 53, 77, 82, 82, 98, 98, 116, 117, 119, 127, 131, 138, 152, 153, 153, 162, 175, 175, 187, 207, 211, 227, 247, 258, 262, 262, 305, 327, 356, 528, 536, 537, 581, 698]}, "dispersion_cm-1": {"(ζ, 0, 0)": {"ζ = 0": [0, 0, 0, 48, 50, 50, 67, 83, 95, 107, 117, 118, 124, 124, 150, 156, 157, 158, 167, 167, 168, 175, 185, 189, 198, 240, 243, 243, 307, 341, 389, 535, 536, 536, 593, 707], "ζ = 1/2*": [42, 53, 53, 77, 81, 84, 98, 98, 116, 116, 120, 126, 131, 140, 149, 152, 153, 169, 170, 175, 188, 207, 211, 227, 247, 258, 261, 262, 305, 327, 356, 528, 536, 537, 581, 698], "ζ = 1": [22, 22, 39, 41, 41, 50, 50, 73, 110, 110, 116, 122, 122, 123, 153, 153, 156, 156, 167, 167, 176, 183, 185, 195, 198, 240, 240, 243, 243, 381, 389, 536, 536, 536, 536, 730]}, "(ζ, ζ, 0)": {"ζ = 0": [0, 0, 0, 48, 50, 50, 67, 83, 95, 107, 117, 118, 124, 124, 150, 156, 157, 158, 167, 167, 168, 175, 185, 189, 198, 240, 243, 243, 307, 341, 389, 535, 536, 536, 593, 707], "ζ = 1/4*": [47, 50, 66, 71, 74, 75, 82, 92, 95, 108, 130, 132, 135, 149, 156, 156, 157, 171, 171, 173, 184, 188, 200, 205, 214, 219, 246, 261, 318, 341, 369, 464, 466, 570, 624, 704], "ζ = 1/2": [-9, -3, 47, 63, 63, 98, 99, 100, 105, 106, 109, 117, 122, 124, 140, 146, 153, 158, 169, 173, 208, 217, 217, 234, 234, 234, 234, 271, 271, 336, 337, 370, 381, 578, 631, 699]}, "(0, 0, ζ)": {"ζ = 0": [0, 0, 0, 48, 48, 50, 50, 95, 107, 107, 110, 119, 124, 124, 150, 150, 158, 158, 167, 167, 175, 185, 189, 191, 198, 240, 240, 243, 243, 381, 389, 535, 535, 536, 536, 730], "ζ = 1/2*": [14, 14, 25, 45, 45, 50, 50, 84, 109, 109, 115, 121, 123, 123, 151, 151, 157, 157, 167, 167, 175, 185, 185, 194, 198, 240, 240, 243, 243, 381, 389, 535, 535, 536, 536, 730], "ζ = 1": [22, 22, 39, 41, 41, 50, 50, 73, 110, 110, 116, 122, 122, 123, 153, 153, 156, 156, 167, 167, 176, 183, 185, 195, 198, 240, 240, 243, 243, 381, 389, 536, 536, 536, 536, 730]}}, "density_of_states": {"bin_width_cm-1": 40, "percent_of_modes": [1, 14, 14, 18, 15, 10, 6, 2, 3, 3, 1, 1, 2, 3, 3, 2, 0, 3, 0], "percent_imaginary": "<0.1"}, "mean_frequency_cm-1": null, "zero_point_energy_meV_per_atom": null, "vibrational_entropy_J_per_K_mol_atoms": null, "isochoric_heat_capacity_J_per_K_mol_atoms": null}, "structure": {"cell": {"a": 4.254, "c": 25.125}, "sites": [["Ba", "2a", 0, 0, 0], ["Ba", "4e", 0, 0, 0.1605], ["In", "4e", 0, 0, 0.4177], ["O", "2b", 0, 0, 0.5], ["O", "8g", 0, 0.5, 0.0933], ["Cl", "4e", 0, 0, 0.2952]], "relaxed_in": "r²SCAN", "starting_structure": "a measured one from the Crystallography Open Database"}, "ground_state": {"method": "r²SCAN", "program": "our DFT code", "energy_above_hull_meV_per_atom": 0, "magnetic_order": "none"}, "notes_on_the_results": {"notes": ["The force constants are from frozen waves at 4 distinct wavevectors, on a superlattice that is at least 8 Å across. One more wave was calculated, where the interpolation was imaginary.", "It isn't settled whether any mode is imaginary. The lowest calculated mode is 9i cm⁻¹ at q = (1/2, 1/2, 0). That mode's stiffness is within the calculation's noise of zero. It has 76% of its kinetic energy on O and 21% on Ba. O moves furthest.", "The sums over the modes don't count as values, since they need every mode to be real, which is in doubt. With every imaginary mode taken as a real one of the same size, the sums over the zone give a mean frequency of 218 cm⁻¹, a zero-point energy of 40.5 meV per atom, and at 298 K an entropy of 31.5 and a heat capacity of 22.1 J/(K·mol of atoms). The lowest gap in the spectrum runs from 632 to 698 cm⁻¹."]}, "run_times": {"this_property": ["Our DFT code, r²SCAN single point, 2 runs (12 atoms): 12 s (100 k-points) and 14 s (200 k-points) on 4 vCPUs (AMD EPYC).", "Our DFT code, r²SCAN single point, 41 runs: from 9 s (12 atoms, 200 k-points) to 31 s (24 atoms, 100 k-points) on 16 vCPUs (AMD EPYC), summing to 15 min.", "Our DFT code, r²SCAN DFPT permittivity and Born charges with their ground state (12 atoms, 100 k-points, further k-points of its own for the field's response): 15 s on 16 vCPUs (AMD EPYC).", "phonopy, phonon spectrum and thermal properties from given force constants (12 atoms): 3 s on 4 vCPUs (AMD EPYC).", "phonopy, phonon density of states from given force constants (12 atoms): 3 s on 4 vCPUs (AMD EPYC).", "phonopy, phonon dispersion from given force constants (12 atoms): 2 s on 4 vCPUs (AMD EPYC).", "Together these used 4.2 vCPU-hours."]}}